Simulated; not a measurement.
{"material": "amorphous SiO₂/largely crystalline HfO₂ with an oxide layer of 50% Ca and 50% Zr", "family": "dipole layers between amorphous silica and largely crystalline hafnia", "design": {"dopant": "Zr", "codopant": "Ca", "share": 50}, "added_cations_1e14_per_cm2": {"Ca": 3.63, "Zr": 3.63}, "method": "Learned potentials made this structure. NEP89 quenched the two films, and PET-MAD relaxed them, and then, with every mass set to 25 u, melted the middle of the stack at 5000 K, held it at 3200 K for 4.5 ps, cooled it to 1400 K in 9 ps and then to 100 K, and relaxed it. r²SCAN at 500 eV (PAW, Γ point, dipole correction) then relaxed it for up to 12 steps, towards 0.12 eV/Å. Atoms tagged 0 stayed where the potentials put them, and those tagged 2 moved as one body. The undoped stacks' and crystalline oxides' values were calculated beforehand in the DFT code, with the same PAW files. A threshold shift is the vacuum step of a blank, which is the same stack with a layer of HfO₂, less this stack's.", "check_against_measurements": "This method missed its check: for six elements, differences between mean shifts were 0.32 V off, where 0.25 was allowed and predicting no change gives 0.44. That supports a large change's direction, and not its size. The other quantities are unchecked. No measured shift was compared for Ca. No measured shift was compared for Zr.", "limits": "There is no silicon channel, gate metal or fixed charge, and the layer was put at the interface by hand. The potentials have no explicit long-range electrostatics. PET-MAD's energies favour large dipoles more than r²SCAN's do, so it probably exaggerates differences between layers. The slab's free faces can set its gap. The melt's height is fixed by an assumed volume for each oxide, which the added thickness mostly repeats.", "note": "This is one small glass. Its step scatters from glass to glass by 0.6 to 1.2 V, depending on the layer, so only the mean of many is a prediction. A state's shares are as the DFT code divides it among the atoms, and another division would give other shares.", "zero_of_the_shifts": "The blank only adds HfO₂ to HfO₂, which should shift nothing, yet its vacuum step lies 0.26 ± 0.05 V from that of the stack with no layer, for an unknown cause. So the zero of these shifts is unsure by about that much, and those from the blank were mostly more negative than the measured ones.", "threshold_shift_of_all_cells_V": {"mean": -0.482, "standard_error": 0.075, "cells": 127, "mean_from_the_stack_with_no_layer": -0.213}, "r2SCAN": {"vacuum_step_hafnia_less_silica_eV": -0.345, "slab_gap_eV": 4.175, "highest_filled_state_shares": {"Si": 0.0, "O": 0.93, "Hf": 0.02, "Zr": 0.02, "Ca": 0.03}, "lowest_empty_state_shares": {"Si": 0.05, "O": 0.51, "Hf": 0.07, "Zr": 0.15, "Ca": 0.22}, "threshold_shift_V": -1.073, "largest_force_left_eV_per_angstrom": 0.102, "dopants": {"Ca": {"effective_coordination_number": 4.45, "oxygen_bond_angstrom": 2.335, "share_of_its_oxygens_on_Si": 0.25, "share_of_its_oxygens_on_Hf": 0.56}, "Zr": {"effective_coordination_number": 5.15, "oxygen_bond_angstrom": 2.091, "share_of_its_oxygens_on_Si": 0.39, "share_of_its_oxygens_on_Hf": 0.39}}, "Si_O_Si_bridges": 44, "oxygens_on_one_Si": 8, "O_O_bonds": 0}, "structure_from_the_learned_potentials": {"cell_angstrom": [10.5, 10.5, 29.0], "elements": "Si O O Si Si Si Si O O Si Si O Si O O O O O O Si O O Si O O O O Si O Si O Si O O O O O O Si O O O Si O Si O Si Si O Si O Si Si O O Si O O O O O O O Si O Si O O O O O O O O O Hf Hf Hf O O O Hf O Hf O Hf O Hf Hf Hf O O O Hf O O Hf Hf O O Hf Hf O O O Hf O O Hf O O Hf O O O O O Hf Hf O O Hf O O Hf O O Hf Hf O O O O O O O O O O O Hf O O O Zr Ca O O O Ca O Ca O O Zr Zr Zr O O O O O Ca O", "tags": "00011000001101010111011001100101111101110100111110001101111001001010101012121222221222212211211211212121112211121121212211221222211121121121112211111111111111111111", "positions_angstrom": [[0.76, 0.581, 5.942], [4.452, 4.374, 8.108], [8.65, 3.185, 6.831], [3.863, 3.555, 12.154], [9.894, 5.062, 10.453], [4.683, 7.5, 6.641], [5.706, 1.906, 6.034], [0.191, 9.733, 6.648], [2.17, 0.05, 5.289], [8.631, 1.666, 6.242], [6.152, 7.243, 10.643], [2.603, 5.784, 9.329], [9.533, 9.768, 7.791], [0.48, 5.032, 13.85], [4.379, 6.017, 6.028], [0.698, 4.446, 11.25], [1.183, 1.844, 6.867], [1.533, 0.452, 10.981], [8.692, 4.924, 11.52], [8.04, 0.922, 12.641], [5.341, 3.475, 5.77], [5.698, 10.206, 9.412], [7.854, 5.813, 12.613], [3.704, 10.429, 7.544], [3.813, 7.754, 7.997], [4.215, 10.298, 11.588], [10.263, 6.642, 10.157], [9.352, 4.511, 7.435], [2.787, 3.875, 6.131], [1.368, 5.227, 12.527], [4.206, 8.718, 5.651], [0.356, 5.919, 15.263], [10.131, 10.082, 9.296], [7.316, 5.123, 13.988], [8.188, 10.068, 13.515], [6.756, 0.764, 11.622], [7.197, 1.58, 5.492], [8.708, 7.077, 13.129], [3.262, 4.306, 9.209], [6.499, 6.184, 11.786], [8.646, 0.603, 7.484], [3.976, 3.941, 10.591], [1.56, 3.396, 7.078], [2.054, 3.38, 8.624], [3.275, 7.247, 9.415], [2.832, 4.619, 12.836], [0.816, 7.619, 10.912], [3.101, 0.887, 11.07], [4.556, 7.184, 10.384], [7.62, 7.162, 7.79], [9.89, 1.242, 5.249], [4.726, 0.668, 8.574], [5.772, 10.134, 11.044], [3.02, 2.119, 12.15], [8.622, 8.436, 7.787], [10.486, 10.423, 10.845], [7.06, 6.947, 9.316], [3.726, 1.381, 9.654], [5.25, 3.433, 12.903], [9.582, 4.357, 9.031], [0.354, 4.46, 6.799], [0.012, 8.911, 11.548], [4.675, 0.869, 5.314], [4.265, 4.461, 6.483], [9.449, 0.9, 11.66], [3.661, 10.243, 5.919], [2.04, 8.16, 9.977], [8.454, 5.859, 7.206], [1.466, 6.81, 12.157], [5.608, 1.663, 7.651], [7.716, 2.129, 13.673], [6.298, 7.531, 6.903], [2.396, 3.366, 17.898], [6.589, 1.525, 23.749], [10.122, 8.539, 20.125], [5.151, 1.524, 22.223], [6.255, 1.53, 18.362], [10.407, 5.02, 22.219], [6.264, 10.273, 21.936], [9.034, 5.018, 23.687], [3.738, 6.78, 21.744], [10.401, 1.524, 22.22], [7.503, 6.658, 17.866], [5.149, 8.525, 22.229], [3.736, 10.277, 21.741], [7.737, 10.272, 23.321], [8.996, 3.264, 21.736], [3.56, 6.77, 19.646], [7.739, 6.772, 23.322], [7.74, 3.269, 23.319], [8.658, 8.456, 15.591], [2.385, 5.027, 19.813], [3.778, 8.529, 23.701], [0.983, 5.009, 18.32], [4.889, 3.205, 18.087], [8.989, 6.774, 21.737], [3.548, 10.227, 19.566], [8.781, 10.266, 19.558], [1.337, 8.524, 23.748], [10.166, 4.998, 20.056], [2.487, 6.774, 23.326], [8.85, 3.244, 19.612], [6.272, 3.272, 21.928], [10.147, 1.515, 20.046], [1.516, 1.553, 16.282], [3.542, 3.268, 19.622], [1.023, 3.272, 21.928], [6.595, 5.02, 23.749], [0.917, 1.513, 18.193], [2.36, 8.518, 20.03], [7.452, 3.238, 18.091], [2.488, 3.272, 23.322], [10.288, 3.263, 18.136], [6.116, 8.198, 16.174], [1.016, 6.774, 21.935], [2.292, 6.89, 18.027], [1.014, 10.275, 21.935], [8.801, 6.747, 19.6], [2.484, 10.275, 23.325], [9.03, 8.524, 23.692], [4.899, 8.524, 19.975], [6.144, 8.512, 18.199], [3.78, 1.524, 23.697], [3.745, 3.27, 21.74], [6.264, 4.928, 18.368], [6.264, 6.775, 21.938], [1.343, 5.021, 23.748], [10.401, 8.525, 22.221], [5.156, 5.021, 22.224], [7.664, 5.043, 19.843], [10.279, 6.79, 18.221], [2.26, 9.936, 17.886], [8.986, 10.275, 21.734], [4.92, 4.955, 20.055], [4.916, 1.515, 20.051], [6.59, 8.523, 23.751], [2.398, 1.463, 19.598], [4.899, 10.339, 18.039], [1.337, 1.527, 23.75], [7.641, 8.487, 19.642], [0.973, 8.475, 18.59], [4.104, 3.66, 15.257], [3.783, 5.023, 23.693], [9.03, 1.519, 23.694], [7.59, 6.66, 15.759], [2.154, 9.664, 15.569], [7.406, 10.315, 17.874], [3.464, 0.815, 14.861], [4.923, 6.646, 18.132], [1.398, 1.693, 13.996], [6.423, 8.693, 11.325], [7.084, 10.202, 15.538], [6.179, 5.011, 16.227], [0.579, 10.176, 14.119], [6.206, 3.416, 14.686], [9.743, 8.705, 13.981], [3.683, 2.098, 16.301], [0.766, 7.484, 14.974], [1.405, 5.208, 16.263], [10.251, 10.236, 18.133], [9.356, 5.741, 15.804], [7.651, 1.468, 19.842], [3.706, 5.62, 16.346], [5.939, 1.813, 16.101]]}, "structure_after_r2SCAN": {"cell_angstrom": [10.5, 10.5, 29.0], "elements": "Si O O Si Si Si Si O O Si Si O Si O O O O O O Si O O Si O O O O Si O Si O Si O O O O O O Si O O O Si O Si O Si Si O Si O Si Si O O Si O O O O O O O Si O Si O O O O O O O O O Hf Hf Hf O O O Hf O Hf O Hf O Hf Hf Hf O O O Hf O O Hf Hf O O Hf Hf O O O Hf O O Hf O O Hf O O O O O Hf Hf O O Hf O O Hf O O Hf Hf O O O O O O O O O O O Hf O O O Zr Ca O O O Ca O Ca O O Zr Zr Zr O O O O O Ca O", "tags": "00011000001101010111011001100101111101110100111110001101111001001010101012121222221222212211211211212121112211121121212211221222211121121121112211111111111111111111", "positions_angstrom": [[0.76, 0.581, 5.942], [4.452, 4.374, 8.108], [8.65, 3.185, 6.831], [3.971, 3.437, 12.135], [9.991, 4.954, 10.454], [4.683, 7.5, 6.641], [5.706, 1.906, 6.034], [0.191, 9.733, 6.648], [2.17, 0.05, 5.289], [8.631, 1.666, 6.242], [6.194, 7.116, 10.632], [2.616, 5.747, 9.323], [9.533, 9.768, 7.791], [0.592, 4.752, 13.742], [4.379, 6.017, 6.028], [0.85, 4.349, 11.162], [1.183, 1.844, 6.867], [1.594, 0.338, 11.0], [8.783, 4.672, 11.478], [8.161, 0.667, 12.636], [5.341, 3.475, 5.77], [5.722, 10.193, 9.383], [7.931, 5.576, 12.526], [3.704, 10.429, 7.544], [3.813, 7.754, 7.997], [4.264, 10.2, 11.541], [10.322, 6.542, 10.184], [9.352, 4.511, 7.435], [2.787, 3.875, 6.131], [1.505, 5.078, 12.476], [4.206, 8.718, 5.651], [0.512, 5.501, 15.226], [10.181, 10.031, 9.275], [7.39, 4.858, 13.876], [8.317, 9.808, 13.5], [6.849, 0.579, 11.641], [7.197, 1.58, 5.492], [8.843, 6.816, 12.99], [3.275, 4.271, 9.217], [6.583, 6.023, 11.722], [8.646, 0.603, 7.484], [4.004, 3.848, 10.567], [1.56, 3.396, 7.078], [2.054, 3.38, 8.624], [3.317, 7.192, 9.414], [3.007, 4.568, 12.815], [0.889, 7.504, 10.927], [3.149, 0.801, 11.072], [4.601, 7.048, 10.364], [7.62, 7.162, 7.79], [9.89, 1.242, 5.249], [4.726, 0.668, 8.574], [5.82, 10.029, 11.009], [3.081, 2.021, 12.162], [8.622, 8.436, 7.787], [10.561, 10.286, 10.832], [7.087, 6.884, 9.294], [3.726, 1.347, 9.658], [5.394, 3.232, 12.782], [9.582, 4.357, 9.031], [0.354, 4.46, 6.799], [0.066, 8.784, 11.521], [4.675, 0.869, 5.314], [4.265, 4.461, 6.483], [9.529, 0.731, 11.655], [3.661, 10.243, 5.919], [2.103, 8.098, 10.013], [8.454, 5.859, 7.206], [1.533, 6.688, 12.173], [5.608, 1.663, 7.651], [7.897, 1.918, 13.614], [6.298, 7.531, 6.903], [2.666, 2.745, 17.768], [6.897, 0.839, 23.603], [10.411, 7.864, 19.972], [5.459, 0.838, 22.077], [6.532, 0.883, 18.255], [10.714, 4.333, 22.073], [6.571, 9.587, 21.79], [9.342, 4.332, 23.541], [4.045, 6.093, 21.598], [10.709, 0.837, 22.074], [7.722, 6.06, 17.761], [5.456, 7.839, 22.083], [4.043, 9.591, 21.595], [8.044, 9.586, 23.175], [9.303, 2.578, 21.59], [3.824, 6.098, 19.517], [8.047, 6.086, 23.175], [8.048, 2.583, 23.173], [8.718, 7.993, 15.503], [2.662, 4.37, 19.695], [4.086, 7.843, 23.555], [1.255, 4.33, 18.192], [5.158, 2.542, 17.962], [9.297, 6.088, 21.59], [3.833, 9.572, 19.425], [9.059, 9.598, 19.416], [1.645, 7.838, 23.602], [10.457, 4.319, 19.905], [2.794, 6.088, 23.18], [9.132, 2.584, 19.466], [6.58, 2.586, 21.782], [10.44, 0.836, 19.899], [1.792, 0.927, 16.204], [3.821, 2.62, 19.495], [1.331, 2.585, 21.782], [6.903, 4.334, 23.603], [1.193, 0.824, 18.106], [2.648, 7.846, 19.887], [7.718, 2.582, 17.957], [2.796, 2.586, 23.176], [10.562, 2.585, 17.994], [6.211, 7.553, 16.073], [1.323, 6.088, 21.789], [2.567, 6.222, 17.892], [1.321, 9.589, 21.789], [9.082, 6.092, 19.462], [2.792, 9.589, 23.179], [9.338, 7.838, 23.545], [5.188, 7.867, 19.822], [6.41, 7.859, 18.114], [4.087, 0.838, 23.551], [4.052, 2.584, 21.594], [6.527, 4.278, 18.251], [6.572, 6.089, 21.792], [1.65, 4.335, 23.602], [10.708, 7.838, 22.075], [5.463, 4.335, 22.078], [7.955, 4.385, 19.693], [10.547, 6.119, 18.085], [2.52, 9.304, 17.784], [9.294, 9.588, 21.588], [5.214, 4.278, 19.922], [5.214, 0.839, 19.912], [6.898, 7.837, 23.605], [2.697, 0.818, 19.475], [5.155, 9.713, 17.872], [1.645, 0.841, 23.604], [7.925, 7.84, 19.531], [1.258, 7.8, 18.449], [4.243, 3.107, 15.145], [4.091, 4.337, 23.547], [9.337, 0.832, 23.548], [7.733, 6.137, 15.646], [2.333, 9.157, 15.475], [7.647, 9.658, 17.747], [3.714, 0.24, 14.737], [5.173, 5.966, 18.015], [1.583, 1.27, 14.022], [6.434, 8.573, 11.289], [7.012, 9.613, 15.426], [6.398, 4.412, 16.119], [0.718, 9.775, 14.082], [6.362, 2.984, 14.577], [9.847, 8.361, 13.968], [3.955, 1.517, 16.199], [0.88, 7.091, 15.024], [1.572, 4.667, 16.119], [10.518, 9.561, 17.986], [9.507, 5.256, 15.706], [7.943, 0.807, 19.708], [3.906, 5.118, 16.198], [6.133, 1.272, 15.92]]}, "run_times": ["melt and quench of 2 cells with the learned potential PET-MAD, 64 runs (164 atoms): 1,963 to 5,732 s each on 4 vCPUs (AMD EPYC, Intel Xeon).", "r²SCAN relaxation, 127 runs (164 atoms): 104 to 916 s each on 16 vCPUs (AMD EPYC, Intel Xeon).", "HSE06 single point, 4 runs (164 atoms): 477 to 692 s each on 16 vCPUs (AMD EPYC, Intel Xeon)."]}